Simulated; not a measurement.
{"material": "amorphous SiO₂/largely crystalline HfO₂ with an oxide layer of 75% Mg and 25% La", "family": "dipole layers between amorphous silica and largely crystalline hafnia", "design": {"dopant": "La", "codopant": "Mg", "share": 75}, "added_cations_1e14_per_cm2": {"La": 1.81, "Mg": 5.44}, "method": "Learned potentials made this structure. NEP89 quenched the two films, and PET-MAD relaxed them, and then, with every mass set to 25 u, melted the middle of the stack at 5000 K, held it at 3200 K for 4.5 ps, cooled it to 1400 K in 9 ps and then to 100 K, and relaxed it. r²SCAN at 500 eV (PAW, Γ point, dipole correction) then relaxed it for up to 12 steps, towards 0.12 eV/Å. Atoms tagged 0 stayed where the potentials put them, and those tagged 2 moved as one body. The undoped stacks' and crystalline oxides' values were calculated beforehand in the DFT code, with the same PAW files. A threshold shift is the vacuum step of a blank, which is the same stack with a layer of HfO₂, less this stack's.", "check_against_measurements": "This method missed its check: for six elements, differences between mean shifts were 0.32 V off, where 0.25 was allowed and predicting no change gives 0.44. That supports a large change's direction, and not its size. The other quantities are unchecked.", "limits": "There is no silicon channel, gate metal or fixed charge, and the layer was put at the interface by hand. The potentials have no explicit long-range electrostatics. PET-MAD's energies favour large dipoles more than r²SCAN's do, so it probably exaggerates differences between layers. The slab's free faces can set its gap. The melt's height is fixed by an assumed volume for each oxide, which the added thickness mostly repeats.", "note": "This is one small glass. Its step scatters from glass to glass by 0.6 to 1.2 V, depending on the layer, so only the mean of many is a prediction. A state's shares are as the DFT code divides it among the atoms, and another division would give other shares.", "zero_of_the_shifts": "The blank only adds HfO₂ to HfO₂, which should shift nothing, yet its vacuum step lies 0.26 ± 0.05 V from that of the stack with no layer, for an unknown cause. So the zero of these shifts is unsure by about that much, and those from the blank were mostly more negative than the measured ones.", "threshold_shift_of_all_cells_V": {"mean": -0.414, "standard_error": 0.083, "cells": 127, "mean_from_the_stack_with_no_layer": -0.152}, "r2SCAN": {"vacuum_step_hafnia_less_silica_eV": -1.848, "slab_gap_eV": 3.415, "highest_filled_state_shares": {"O": 0.95, "Si": 0.02, "Hf": 0.01, "Mg": 0.02, "La": 0.01}, "lowest_empty_state_shares": {"O": 0.39, "Si": 0.0, "Hf": 0.61, "Mg": 0.0, "La": 0.0}, "threshold_shift_V": 0.434, "largest_force_left_eV_per_angstrom": 0.406, "dopants": {"La": {"effective_coordination_number": 5.4, "oxygen_bond_angstrom": 2.411, "share_of_its_oxygens_on_Si": 0.58, "share_of_its_oxygens_on_Hf": 0.42}, "Mg": {"effective_coordination_number": 3.95, "oxygen_bond_angstrom": 1.992, "share_of_its_oxygens_on_Si": 0.57, "share_of_its_oxygens_on_Hf": 0.43}}, "Si_O_Si_bridges": 40, "oxygens_on_one_Si": 16, "O_O_bonds": 0}, "structure_from_the_learned_potentials": {"cell_angstrom": [10.5, 10.5, 28.0], "elements": "O O O O O Si Si O Si Si Si O Si Si O O O Si O Si Si O O Si Si Si O O O O O Si O O O O O O O O Si O O O Si O O O O O O O O Si O O O Si Si O Si Si Si O Si O Si O O O O O Hf O O O Hf O Hf O O O O O O O Hf O O O Hf Hf O O O O Hf O O O O O O Hf Hf O Hf O Hf O O Hf O O Hf Hf O O Hf O Hf O Hf O Hf O Hf O O Hf O Hf O O Hf O O O O O O O Hf Hf Mg Mg O Mg O Mg Mg O O La Mg O O O O La O", "tags": "10101100000011110010110100110001001100111010000101011100101101001011011021122222121211221221222121211111111222211122211221121112221212122121121111111111111111111", "positions_angstrom": [[8.7, 6.286, 12.195], [6.463, 9.793, 5.121], [7.82, 3.895, 11.473], [7.145, 3.904, 5.502], [5.87, 4.606, 13.44], [9.286, 0.947, 8.881], [5.062, 9.721, 5.959], [4.737, 3.018, 6.045], [2.286, 0.317, 6.038], [1.471, 7.931, 7.307], [6.609, 5.971, 8.394], [3.157, 4.156, 7.775], [2.036, 5.302, 11.708], [8.167, 5.4, 10.991], [1.362, 7.937, 8.958], [8.821, 2.965, 14.463], [5.326, 6.929, 8.019], [5.747, 4.28, 6.236], [1.532, 6.915, 11.582], [3.699, 2.698, 7.235], [2.026, 8.116, 10.441], [8.814, 0.223, 14.647], [3.79, 0.089, 5.402], [7.934, 1.533, 14.269], [8.681, 3.822, 6.07], [6.807, 9.943, 8.388], [9.901, 10.334, 9.835], [4.593, 2.555, 11.231], [4.597, 8.189, 5.849], [6.177, 4.528, 7.787], [0.676, 4.201, 8.414], [3.963, 1.842, 9.95], [8.748, 3.639, 7.689], [8.982, 10.395, 5.182], [0.967, 4.185, 12.108], [6.931, 5.937, 9.987], [1.889, 9.407, 6.75], [8.011, 6.479, 7.673], [9.574, 2.394, 9.676], [7.662, 0.77, 8.809], [2.161, 4.02, 9.066], [4.516, 2.015, 8.453], [3.988, 5.82, 15.195], [9.978, 0.842, 7.398], [9.97, 1.032, 5.782], [5.452, 10.163, 7.498], [8.366, 7.775, 5.359], [2.423, 2.537, 9.804], [2.732, 6.909, 7.055], [3.648, 8.179, 10.296], [0.962, 0.732, 5.174], [4.974, 9.308, 12.238], [1.513, 9.498, 11.103], [4.725, 9.375, 10.646], [9.45, 2.54, 5.423], [2.49, 1.681, 6.912], [0.196, 1.174, 11.974], [7.912, 9.303, 5.7], [0.014, 10.167, 11.364], [6.134, 9.31, 9.762], [9.066, 6.73, 6.414], [4.349, 4.724, 14.014], [4.341, 6.862, 6.71], [4.889, 5.607, 5.805], [4.316, 9.437, 13.756], [9.337, 5.275, 5.732], [9.696, 3.882, 8.954], [9.675, 9.174, 12.232], [0.046, 7.358, 6.744], [2.57, 5.118, 10.166], [9.382, 5.116, 9.9], [7.828, 9.237, 7.334], [9.514, 9.476, 21.339], [9.13, 6.133, 19.086], [8.916, 4.684, 16.894], [0.127, 0.726, 21.06], [6.846, 7.725, 22.43], [5.694, 2.476, 22.869], [4.255, 2.474, 21.35], [2.886, 9.467, 22.812], [3.918, 4.062, 17.272], [0.442, 5.976, 22.875], [0.958, 10.47, 16.494], [5.695, 5.979, 22.869], [9.352, 2.304, 19.217], [6.226, 4.479, 16.209], [6.846, 4.226, 22.435], [2.885, 5.97, 22.823], [7.515, 1.621, 12.718], [0.128, 4.224, 21.063], [9.511, 2.476, 21.342], [7.948, 7.967, 18.584], [2.849, 0.724, 20.864], [5.375, 4.224, 21.054], [2.886, 2.466, 22.828], [3.898, 7.703, 16.977], [9.513, 5.976, 21.338], [4.07, 2.456, 19.322], [0.442, 2.473, 22.879], [9.134, 0.645, 17.229], [6.545, 7.344, 17.285], [6.787, 2.49, 18.122], [0.89, 5.566, 15.591], [5.214, 2.673, 16.284], [9.931, 9.484, 15.684], [0.45, 8.096, 14.689], [2.323, 7.14, 15.436], [5.376, 7.722, 21.044], [4.257, 5.972, 21.349], [2.852, 7.712, 20.864], [8.133, 2.48, 22.807], [3.306, 0.717, 18.721], [6.821, 9.693, 18.236], [0.982, 4.732, 18.177], [1.594, 7.721, 22.449], [1.593, 4.221, 22.455], [8.102, 4.226, 20.85], [9.329, 9.611, 19.27], [2.838, 7.944, 18.719], [8.102, 0.73, 20.85], [6.843, 0.726, 22.433], [6.366, 5.312, 18.8], [7.78, 0.865, 18.698], [8.133, 9.476, 22.8], [2.695, 4.007, 18.786], [1.662, 2.018, 18.363], [0.242, 0.538, 18.452], [2.85, 4.214, 20.871], [0.443, 9.474, 22.876], [4.259, 9.472, 21.341], [3.191, 8.258, 14.088], [1.595, 0.722, 22.451], [1.743, 9.764, 18.893], [0.13, 7.726, 21.055], [7.907, 4.209, 18.606], [5.695, 9.476, 22.863], [8.134, 5.98, 22.802], [4.216, 9.424, 19.187], [8.104, 7.724, 20.848], [3.669, 5.993, 19.071], [6.658, 1.799, 15.26], [5.373, 0.726, 21.048], [10.357, 6.145, 17.293], [5.136, 5.847, 17.271], [5.551, 8.993, 16.733], [6.224, 3.052, 12.132], [3.277, 5.063, 12.786], [9.181, 2.494, 11.848], [4.025, 0.984, 16.862], [10.142, 7.446, 12.755], [2.574, 0.669, 15.475], [1.529, 2.104, 14.714], [3.921, 0.255, 10.258], [2.311, 2.129, 12.618], [7.424, 4.4, 14.677], [9.233, 8.014, 17.016], [1.428, 7.475, 17.366], [4.118, 3.207, 14.636], [3.416, 0.31, 13.777], [0.197, 3.217, 15.919], [5.42, 9.403, 14.903]]}, "structure_after_r2SCAN": {"cell_angstrom": [10.5, 10.5, 28.0], "elements": "O O O O O Si Si O Si Si Si O Si Si O O O Si O Si Si O O Si Si Si O O O O O Si O O O O O O O O Si O O O Si O O O O O O O O Si O O O Si Si O Si Si Si O Si O Si O O O O O Hf O O O Hf O Hf O O O O O O O Hf O O O Hf Hf O O O O Hf O O O O O O Hf Hf O Hf O Hf O O Hf O O Hf Hf O O Hf O Hf O Hf O Hf O Hf O O Hf O Hf O O Hf O O O O O O O Hf Hf Mg Mg O Mg O Mg Mg O O La Mg O O O O La O", "tags": "10101100000011110010110100110001001100111010000101011100101101001011011021122222121211221221222121211111111222211122211221121112221212122121121111111111111111111", "positions_angstrom": [[8.698, 6.61, 11.954], [6.463, 9.793, 5.121], [7.9, 4.079, 11.523], [7.145, 3.904, 5.502], [5.93, 4.837, 13.309], [9.256, 0.968, 8.891], [5.062, 9.721, 5.959], [4.737, 3.018, 6.045], [2.286, 0.317, 6.038], [1.471, 7.931, 7.307], [6.609, 5.971, 8.394], [3.157, 4.156, 7.775], [2.08, 5.548, 11.533], [8.195, 5.541, 10.912], [1.262, 8.032, 8.92], [8.661, 2.829, 14.116], [5.326, 6.929, 8.019], [5.747, 4.28, 6.236], [1.534, 7.127, 11.438], [3.699, 2.698, 7.235], [1.998, 8.316, 10.324], [8.18, 0.118, 14.303], [3.79, 0.089, 5.402], [7.558, 1.546, 13.957], [8.681, 3.822, 6.07], [6.807, 9.943, 8.388], [9.73, 10.381, 9.99], [4.55, 2.795, 11.142], [4.597, 8.189, 5.849], [6.177, 4.528, 7.787], [0.676, 4.201, 8.414], [3.962, 1.937, 9.942], [8.748, 3.639, 7.689], [8.982, 10.395, 5.182], [1.0, 4.505, 12.033], [6.882, 5.956, 9.977], [1.889, 9.407, 6.75], [8.011, 6.479, 7.673], [9.56, 2.42, 9.668], [7.639, 0.802, 8.758], [2.154, 4.071, 9.032], [4.516, 2.015, 8.453], [3.993, 6.07, 14.901], [9.978, 0.842, 7.398], [9.97, 1.032, 5.782], [5.452, 10.163, 7.498], [8.366, 7.775, 5.359], [2.403, 2.604, 9.795], [2.732, 6.909, 7.055], [3.594, 8.345, 10.08], [0.962, 0.732, 5.174], [4.876, 9.218, 12.142], [1.475, 9.684, 10.996], [4.715, 9.441, 10.566], [9.45, 2.54, 5.423], [2.49, 1.681, 6.912], [0.165, 1.374, 11.977], [7.912, 9.303, 5.7], [0.045, 10.362, 11.438], [6.151, 9.328, 9.761], [9.066, 6.73, 6.414], [4.383, 4.996, 13.73], [4.341, 6.862, 6.71], [4.889, 5.607, 5.805], [4.066, 9.566, 13.528], [9.337, 5.275, 5.732], [9.694, 3.899, 8.941], [9.971, 9.407, 12.618], [0.046, 7.358, 6.744], [2.562, 5.273, 10.01], [9.373, 5.182, 9.814], [7.828, 9.237, 7.334], [9.127, 9.646, 20.831], [8.781, 6.29, 18.459], [8.589, 4.85, 16.209], [-0.26, 0.896, 20.552], [6.458, 7.896, 21.922], [5.307, 2.646, 22.362], [3.867, 2.644, 20.842], [2.499, 9.638, 22.304], [3.559, 4.281, 16.813], [0.055, 6.146, 22.368], [0.51, 10.498, 15.874], [5.307, 6.149, 22.362], [9.02, 2.43, 18.73], [6.064, 4.596, 16.179], [6.459, 4.397, 21.928], [2.498, 6.141, 22.316], [7.225, 1.682, 12.391], [-0.26, 4.394, 20.555], [9.124, 2.646, 20.834], [7.661, 8.12, 18.046], [2.462, 0.894, 20.357], [4.987, 4.394, 20.546], [2.498, 2.636, 22.32], [3.57, 7.864, 16.624], [9.126, 6.146, 20.83], [3.645, 2.651, 18.816], [0.055, 2.643, 22.371], [8.748, 0.957, 16.716], [6.216, 7.53, 16.801], [6.33, 2.66, 17.792], [0.872, 5.469, 15.254], [4.862, 2.823, 16.01], [9.616, 9.468, 14.925], [0.161, 7.759, 14.476], [2.131, 7.146, 15.121], [4.988, 7.892, 20.536], [3.87, 6.142, 20.841], [2.465, 7.882, 20.356], [7.746, 2.65, 22.3], [2.894, 0.902, 18.25], [6.505, 9.853, 17.874], [0.536, 4.869, 17.723], [1.207, 7.891, 21.941], [1.205, 4.391, 21.947], [7.715, 4.396, 20.343], [8.997, 9.776, 18.749], [2.444, 8.134, 18.281], [7.715, 0.9, 20.342], [6.456, 0.897, 21.925], [6.04, 5.686, 18.538], [7.427, 1.071, 18.218], [7.746, 9.647, 22.292], [2.28, 4.219, 18.293], [1.26, 2.143, 17.776], [-0.175, 0.643, 17.879], [2.462, 4.384, 20.363], [0.056, 9.644, 22.369], [3.872, 9.642, 20.834], [2.84, 8.482, 13.86], [1.207, 0.892, 21.943], [1.379, 9.919, 18.318], [-0.257, 7.897, 20.547], [7.416, 4.493, 17.975], [5.307, 9.646, 22.355], [7.747, 6.15, 22.294], [3.845, 9.616, 18.686], [7.717, 7.894, 20.34], [3.299, 6.146, 18.625], [6.362, 2.077, 14.942], [4.985, 0.896, 20.54], [10.023, 6.312, 16.606], [4.801, 6.074, 16.963], [5.177, 9.202, 16.521], [6.188, 3.312, 11.951], [3.398, 5.415, 12.49], [9.05, 2.563, 11.919], [3.711, 1.128, 16.438], [10.256, 7.46, 12.545], [2.263, 0.617, 15.076], [1.49, 2.286, 14.582], [3.983, 0.377, 10.315], [2.323, 2.473, 12.531], [7.35, 4.38, 14.633], [8.894, 8.179, 16.437], [1.108, 7.541, 16.952], [4.004, 3.488, 14.261], [3.215, 0.46, 13.389], [-0.027, 3.205, 15.713], [5.078, 9.646, 14.731]]}, "run_times": ["melt and quench of 2 cells with the learned potential PET-MAD, 64 runs (161 atoms): 1,964 to 5,217 s each on 4 vCPUs (AMD EPYC, Intel Xeon).", "r²SCAN relaxation, 127 runs (161 atoms): 102 to 968 s each on 16 vCPUs (AMD EPYC, Intel Xeon).", "HSE06 single point, 4 runs (161 atoms): 380 to 702 s each on 16 vCPUs (AMD EPYC, Intel Xeon)."]}